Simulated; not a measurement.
{"formula": "RbUOCl4", "space_group": "C2/m", "property": "band gap", "method": {"name": "HSE06, without phonons or spin–orbit coupling", "program": "dft", "known_error": "We have no test on such magnets, and in our tests on four magnetic dioxides of actinides HSE06 missed the measured gap by 0.3 eV on average."}, "notes": ["Whether the gap is direct is judged in the zone of the magnetic cell, which is twice as large as the crystal's primitive cell and folds its bands.", "Spin–orbit coupling, which is left out, splits a partly filled f shell, and may change this gap markedly.", "The remaining notes are on the crystal's structure and ground state.", "A partly filled 5f shell has several states in r²SCAN, and a calculation can end in one that is up to 0.1 eV per atom above the lowest, with another gap and another ranking of the magnetic orders.", "The ground state's moments on uranium are the spins alone, without the orbital moments that spin–orbit coupling brings. The real moments on uranium, and their order, may be quite different, or they may vanish.", "r²SCAN puts the filled 5f levels of uranium too high and the empty ones too low, so the real gap may be much wider than r²SCAN's, as it was by 1.5 to 2 eV in our tests of three dioxides.", "r²SCAN+rVV10 can choose the wrong magnetic order, or give one to a crystal that really has none."], "caution": "The crystal's structure or ground state is in some doubt; see the notes after the results.", "structure": {"cell": {"a": 12.193, "b": 4.123, "c": 7.844, "beta": 109.39}, "sites": [["Rb", "2a", 0, 0, 0], ["U", "2d", 0, 0.5, 0.5], ["O", "2c", 0, 0, 0.5], ["Cl", "4i", 0.3454, 0, 0.1812], ["Cl", "4i", 0.3519, 0, 0.6691]], "relaxed_in": "r²SCAN+rVV10", "starting_structure": "a guess, made by putting other elements into another crystal's structure, and relaxing or resizing it with learned potentials"}, "values": {"band_gap_eV": 3.8, "gap_type": "indirect, but nearly direct", "least_direct_gap_eV": 3.82, "band_gap_with_spin_orbit_eV": null}, "ground_state": {"method": "r²SCAN+rVV10", "program": "dft", "energy_above_hull_meV_per_atom": 0, "band_gap_eV": 1.58, "band_gap_with_spin_orbit_eV": 1.29, "magnetic_order": "antiferromagnetic"}, "notes_on_the_results": {"notes": ["HSE06 with spin–orbit coupling isn't set up here for magnets. The change that the coupling makes in r²SCAN+rVV10 would leave a gap of 3.52 eV, but what it does to this partly filled shell there needn't hold in HSE06.", "The remaining notes are on the crystal's structure and ground state.", "The crystal's strongest bonds, judged by their lengths, formed layers before its relaxation, and now form a three-dimensional network."]}, "run_times": {"this_property": ["HSE06 single point with band energies, 2 runs (14 atoms, 24 k-points, bands at 4 k-points, spin-polarised): 4.6 to 6.2 min each on 16 vCPUs (AMD EPYC).", "PBEsol+U single point, 2 runs (14 atoms, 8 k-points, spin-polarised): 16 to 18 s each on 4 vCPUs.", "PBEsol+U search for the lowest filling of the orbitals (14 atoms, 8 k-points, spin-polarised, light settings): 35 s on 4 vCPUs (AMD EPYC).", "Together these used 3.0 vCPU-hours."]}}